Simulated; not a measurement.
{"formula": "Sc3Cu2In3", "space_group": "P-62m", "property": "electric field gradients and quadrupole couplings", "method": {"name": "r²SCAN", "program": "dft", "known_error": "In our tests on 74 crystals, 83 quadrupole couplings of various elements lay typically 10% from the measured ones, and within 25% four times in five, though small ones can be far off."}, "notes": ["Spin–orbit coupling is left out, which can move the gradients at and beside In. In our tests it moved some heavy elements' by next to nothing, and Bi's in Bi₂Se₃ by over half."], "caution": "Some of these results are doubtful; see the notes after them.", "structure": {"cell": {"a": 7.238, "c": 3.475}, "sites": [["Sc", "3f", 0.4138, 0, 0], ["Cu", "2d", "1/3", "2/3", 0.5], ["In", "3g", 0.7567, 0, 0.5]], "relaxed_in": "r²SCAN", "starting_structure": "a calculated one from the Alexandria database"}, "values": {"sites": null}, "ground_state": {"method": "r²SCAN", "program": "dft", "energy_above_hull_meV_per_atom": 22, "magnetic_order": "none"}, "notes_on_the_results": {"notes": ["The gradients are for atoms at rest. Vzz is the tensor's principal value of largest size, in 10²¹ V/m², and η its asymmetry. C_Q is the size of eQVzz/h, for ⁶³Cu, which has spin 3/2 and Q = −220 mb (Stone, IAEA, INDC(NDS)-0833, 2021). None is given as a value, since a gradient at Cu didn't settle.", "The gradient at Cu didn't settle, since its Vzz of about +0.28 changes by 0.11 on a coarser mesh of k-points.", "Vzz at other sites: Sc +2.04, In −9.25.", "At another element's site that isn't called unsure, a coarser mesh of k-points may change the gradient by up to a quarter, or by 0.04 × 10²¹ V/m² where it is small."]}, "run_times": {"this_property": ["r²SCAN single point with electric field gradients (8 atoms, 3,456 k-points): 27 s on 16 vCPUs (Intel Xeon).", "r²SCAN single point with electric field gradients (8 atoms, 1,458 k-points): 19 s on 4 vCPUs (AMD EPYC).", "Together these used 8.5 vCPU-minutes."]}}